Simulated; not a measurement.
{"material": "amorphous Y₅₅Al₃₈Hf₇ oxide", "family": "amorphous high-κ oxides", "design": {"base": "Y", "second": "Al", "second_percent": 38, "third": "Hf", "third_percent": 7, "fourth": null, "fourth_percent": 0, "nitrogen": 0}, "nominal_atomic_percent": {"Al": 14.99, "Hf": 2.76, "O": 60.55, "Y": 21.7}, "method": "One cell of this glass, which learned potentials quenched from the melt and DFT then relaxed. One cell's values scatter about the glass's. Springs kept the hot anions from pairing. So fast a quench leaves more disorder than a real glass has, and the composition may really crystallise or unmix. VASP then calculated the cells in r²SCAN+rVV10 at one k-point, without spin. A cell counts as relaxed if no force is over 0.15 eV/Å. A learned potential proposes how the ions follow a strain or a field, and directions in which it slides are pinned. That can leave one cell's modulus a fifth too high. The moduli are Voigt's averages, an upper bound. Neighbours are counted within 1.32 times the cation's usual distance to its three nearest anions, and their means are over the cations. The mean bond length averages each kind of bond's median. The formation energy is from the elements' crystals and molecules, whose runs had their own cutoff and k-meshes, with no correction. The electrons' responses are plain r²SCAN's. The spectrum is of independent electrons on a finer mesh, with the empty bands raised by HSE06's shift. Tauc's line is fitted where α is 30,000 to 200,000 per cm, and no gap is given where it ends well below the cells' lowest transitions. The index is at 633 nm, from ε∞ in a finite field, with that spectrum's dispersion.", "check_against_measurements": {"summary": "Against measurements on dense films and bulk glasses of oxides and oxynitrides, this method's mean error, and its root-mean-square error in a change, were: density 1% low and 5% (45 cases); Young's modulus 18% low and 21% (29 cases); index 1% high and 3% (34 cases); dielectric constant κ 3% low and 37% (76 cases); Tauc gap 13% low and 23% (31 cases, and 1 with no value). Over amorphous materials of all sorts, they were 1% high and 2% for 50 bond lengths, and 1% high and 13% for 53 coordination numbers. No formation energy or thermal conductivity was compared.", "properties": {"density": {"bar": "met", "least_change_taken_as_resolved": "12%"}, "Young's modulus": {"bar": "missed, with an error in a change of 21% (23% among films), against a bar of 11% and 64% for predicting no change", "least_change_taken_as_resolved": "26%"}, "refractive index": {"bar": "missed, with an error in a change of 4.1% among films, against a bar of 3.5% and 19% for predicting no change", "least_change_taken_as_resolved": "7%"}, "dielectric constant κ": {"bar": "missed, with an error in a change of 37% (45% among films), against a bar of 15% and 90% for predicting no change", "least_change_taken_as_resolved": "57%"}, "Tauc gap": {"bar": "missed, with an error in a change of 23%, against a bar of 9% and 39% for predicting no change", "least_change_taken_as_resolved": "26%"}, "mean bond length": {"bar": "missed, with an error in a change of 2.7% among films, against a bar of 2% and 22% for predicting no change", "least_change_taken_as_resolved": "4%"}, "mean coordination number": {"bar": "missed, with an error in a change of 13% (15% among films), against a bar of 10% and 69% for predicting no change", "least_change_taken_as_resolved": "17%"}}}, "atoms_in_the_cell": {"Al": 14, "Hf": 3, "O": 60, "Y": 22}, "density_g_per_cm3": 4.989, "youngs_modulus_gpa": 130.688, "mean_coordination": 5.769, "mean_bond_length_angstrom": 2.148, "formation_energy_ev_per_atom": -3.636, "bulk_modulus_gpa": 90.708, "shear_modulus_gpa": 51.865, "failures": [], "structure_from_the_learned_potential": {"cubic_cell_side_angstrom": 10.944, "positions_angstrom": {"Al": [[7.481, 4.457, 10.717], [1.653, 2.752, 9.638], [10.213, 8.886, 9.073], [7.431, 9.468, 0.013], [9.653, 5.655, 8.548], [2.466, 6.969, 4.72], [3.454, 2.272, 7.257], [2.894, 8.585, 8.033], [0.507, 2.959, 3.208], [3.49, 1.525, 0.491], [7.775, 5.916, 6.056], [6.939, 0.21, 3.022], [10.069, 3.53, 0.486], [1.788, 0.026, 8.923]], "Hf": [[5.074, 4.986, 5.663], [0.68, 8.241, 2.459], [10.065, 10.767, 3.8]], "O": [[5.937, 4.026, 0.847], [10.773, 4.184, 2.048], [2.122, 1.091, 10.363], [7.432, 10.712, 1.391], [6.223, 10.91, 6.812], [0.649, 1.608, 8.487], [2.642, 7.02, 8.746], [7.155, 4.321, 5.59], [5.974, 1.682, 2.779], [0.313, 10.181, 9.716], [2.144, 2.168, 5.844], [6.972, 5.976, 2.914], [0.19, 1.289, 2.875], [10.54, 7.231, 8.532], [7.456, 0.208, 9.78], [3.857, 0.092, 4.634], [0.931, 6.692, 5.669], [8.27, 0.761, 4.05], [6.223, 9.644, 3.646], [4.556, 8.65, 7.51], [5.331, 5.034, 7.778], [10.689, 4.591, 7.623], [10.674, 0.501, 5.623], [0.675, 3.896, 10.543], [7.106, 3.214, 9.542], [8.758, 1.859, 7.346], [6.191, 8.834, 9.79], [9.477, 9.735, 7.709], [9.095, 6.615, 5.197], [3.022, 0.512, 7.653], [10.624, 3.53, 4.639], [3.431, 8.387, 4.421], [7.493, 8.011, 1.244], [1.992, 9.412, 1.522], [2.157, 3.477, 3.02], [9.026, 8.827, 10.33], [8.349, 3.535, 1.099], [2.974, 9.637, 9.463], [3.672, 5.87, 0.227], [9.854, 7.147, 2.674], [6.569, 5.931, 10.221], [10.292, 9.766, 2.027], [4.661, 2.994, 6.064], [2.589, 3.573, 8.311], [4.853, 2.157, 8.506], [4.439, 8.306, 1.307], [1.674, 6.513, 3.183], [0.674, 9.289, 4.301], [0.746, 7.129, 0.67], [3.138, 3.195, 0.069], [6.3, 6.928, 5.849], [9.216, 5.113, 10.255], [4.926, 0.74, 10.937], [3.286, 5.844, 5.798], [4.883, 4.288, 3.781], [10.085, 1.749, 0.115], [3.009, 0.961, 2.056], [1.502, 9.245, 7.17], [8.129, 6.066, 7.767], [8.949, 9.304, 4.864]], "Y": [[10.857, 2.571, 6.582], [8.278, 10.943, 6.266], [9.502, 0.798, 9.21], [2.772, 7.9, 10.896], [5.666, 6.567, 1.198], [4.697, 4.205, 9.807], [6.644, 2.838, 7.455], [6.838, 1.67, 0.388], [3.913, 9.896, 2.611], [10.647, 5.597, 4.076], [3.794, 2.308, 3.933], [7.834, 7.87, 3.477], [6.175, 7.111, 8.38], [5.123, 9.374, 5.547], [6.856, 3.833, 2.978], [1.995, 4.816, 1.249], [1.764, 5.548, 7.499], [10.508, 8.358, 6.154], [1.946, 10.872, 5.69], [9.385, 7.032, 0.536], [0.7, 0.276, 0.977], [5.186, 10.687, 8.892]]}}, "structure_relaxed_by_dft": {"cubic_cell_side_angstrom": 10.842, "positions_angstrom": {"Al": [[7.375, 4.306, 10.642], [1.623, 2.677, 9.451], [10.032, 8.666, 9.122], [7.275, 9.325, 0.149], [9.581, 5.564, 8.525], [2.448, 7.062, 4.706], [3.396, 2.236, 7.076], [2.969, 8.511, 7.9], [0.447, 2.988, 3.117], [3.424, 1.519, 0.415], [7.792, 5.766, 6.074], [6.87, 0.251, 3.078], [9.958, 3.513, 0.375], [1.724, 10.749, 8.684]], "Hf": [[5.073, 5.026, 5.604], [0.667, 8.168, 2.274], [9.947, 10.64, 3.672]], "O": [[5.823, 3.856, 0.769], [10.619, 4.197, 1.932], [2.143, 1.029, 10.117], [7.372, 10.617, 1.478], [6.207, 0.294, 6.812], [0.655, 1.481, 8.291], [2.768, 6.948, 8.614], [7.183, 4.176, 5.562], [5.901, 1.704, 2.788], [0.252, 10.005, 9.656], [2.083, 2.179, 5.686], [7.493, 5.694, 2.582], [0.208, 1.295, 2.864], [10.513, 7.103, 8.429], [7.374, 0.101, 9.76], [3.814, 0.316, 4.448], [0.954, 6.702, 5.663], [8.202, 0.871, 4.043], [6.144, 9.634, 3.766], [4.673, 8.613, 7.437], [5.322, 5.078, 7.7], [10.55, 4.524, 7.503], [10.527, 0.425, 5.57], [0.659, 3.874, 10.304], [7.022, 3.129, 9.397], [8.712, 1.83, 7.291], [5.927, 8.74, 9.906], [9.288, 9.541, 7.722], [9.081, 6.552, 5.247], [3.089, 0.433, 7.394], [10.38, 3.527, 4.514], [3.269, 8.605, 4.633], [7.18, 7.991, 1.472], [2.048, 9.38, 1.431], [2.071, 3.62, 2.98], [8.779, 8.466, 10.317], [8.252, 3.334, 1.088], [3.002, 9.552, 9.335], [3.711, 5.773, 0.147], [9.759, 7.192, 2.722], [6.696, 5.943, 10.374], [10.208, 9.736, 1.884], [4.612, 3.014, 5.916], [2.526, 3.517, 8.119], [4.725, 2.141, 8.429], [4.305, 7.975, 1.668], [1.702, 6.582, 3.172], [0.617, 9.217, 4.18], [0.887, 6.976, 0.623], [3.047, 3.165, 10.831], [6.37, 6.742, 5.528], [9.128, 4.923, 10.177], [4.844, 0.612, 0.109], [3.296, 5.867, 5.69], [5.065, 4.506, 3.61], [10.061, 1.743, 0.049], [2.888, 1.059, 1.989], [1.497, 9.266, 7.186], [8.039, 6.028, 7.783], [8.818, 9.221, 4.788]], "Y": [[10.741, 2.546, 6.45], [8.257, 0.001, 6.205], [9.404, 0.741, 9.119], [2.908, 7.841, 10.795], [5.5, 6.193, 1.464], [4.628, 4.108, 9.645], [6.567, 2.666, 7.319], [6.751, 1.628, 0.424], [3.926, 9.897, 2.533], [10.599, 5.614, 4.03], [3.747, 2.451, 3.776], [7.634, 7.729, 3.668], [6.146, 7.062, 8.505], [4.978, 9.711, 5.589], [7.085, 3.655, 3.131], [1.896, 4.861, 1.106], [1.715, 5.531, 7.444], [10.405, 8.317, 6.135], [1.892, 10.752, 5.48], [8.821, 6.715, 0.821], [0.748, 0.317, 0.922], [5.11, 10.612, 8.874]]}}, "run_times": ["melt and quench on the learned potential PET-MAD-S 1.6 (with VASP's single points, to correct its pressure), 6 runs (99 to 101 atoms): 6,534 to 8,631 s each on 4 vCPUs (AMD EPYC).", "r²SCAN+rVV10 relaxation in VASP, 6 runs (99 to 101 atoms): 526 to 882 s each on 16 vCPUs (AMD EPYC).", "r²SCAN response to a field in VASP, 4 runs (99 to 101 atoms): 889 to 2,184 s each on 16 vCPUs (AMD EPYC, Intel Xeon).", "r²SCAN+rVV10 force constants in VASP, 4 runs (99 to 101 atoms): 491 to 689 s each on 16 vCPUs (AMD EPYC, Intel Xeon).", "r²SCAN+rVV10 elastic constants in VASP, 6 runs (99 to 101 atoms): 767 to 2,277 s each on 16 vCPUs (AMD EPYC, Intel Xeon).", "HSE06 levels in VASP, 4 runs (99 to 101 atoms): 260 to 419 s each on 16 vCPUs (AMD EPYC, Intel Xeon).", "r²SCAN optical spectrum in VASP, 4 runs (99 to 101 atoms): 702 to 1,062 s each on 16 vCPUs (AMD EPYC, Intel Xeon)."]}